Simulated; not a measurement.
{"formula": "Cs3PdF6", "space_group": "P4/mnc", "property": "refractive index and optical absorption", "method": {"name": "r²SCAN by independent particles, moved to HSE06's gap, without excitons, local fields, phonons or spin–orbit coupling", "program": "dft", "known_error": "We have no test on magnets, and in our tests on 54 other crystals with direct gaps over 1.2 eV, it missed the refractive index measured below the gap by 3% on average."}, "notes": ["The onsets share the error of HSE06's gap. In our one test on a magnet of a 4d or 5d metal HSE06's gap was about 2 eV wider than the measured one, and in 44 magnetic insulators of 3d metals it missed by 0.7 eV on average.", "The remaining notes are on the crystal's structure and ground state.", "r²SCAN can choose the wrong magnetic order, or give one to a crystal that really has none."], "caution": "Some of these results are doubtful; see the notes after them.", "structure": {"cell": {"a": 6.526, "c": 10.14}, "sites": [["Cs", "2a", 0, 0, 0], ["Cs", "4d", 0, 0.5, 0.25], ["Pd", "2b", 0, 0, 0.5], ["F", "4e", 0, 0, 0.2821], ["F", "8h", 0.2265, 0.3744, 0]], "relaxed_in": "r²SCAN", "starting_structure": "a calculated one from the Alexandria database"}, "values": {"refractive_index_at_long_wavelengths": 1.58, "electronic_permittivity": 2.51, "refractive_index_at_589_nm": 1.61, "refractive_index_at_589_nm_by_polarisation": {"across c": 1.6, "along c": 1.61}, "birefringence_at_long_wavelengths": 0.0, "birefringence_at_589_nm": 0.01, "abbe_number": 32, "onset_of_direct_absorption_at_1_per_μm_eV": 3.05, "onset_above_band_gap_eV": 0.14, "onset_of_direct_absorption_at_10_per_μm_eV": 3.45, "direct_absorption_at_589_nm_per_μm": 0, "efficiency_of_an_ideal_solar_cell_0.5_μm_thick_by_direct_absorption_percent": 1.5}, "ground_state": {"method": "r²SCAN", "program": "dft", "energy_above_hull_meV_per_atom": 21, "magnetic_order": "antiferromagnetic"}, "notes_on_the_results": {"notes": ["Every transition is moved up by 1.75 eV, which makes the least direct gap 2.95 eV, as in HSE06. The band gap in HSE06 is 2.92 eV, and without phonons nothing is absorbed between the two.", "The transition across r²SCAN's least direct gap is forbidden or nearly so: its Kane energy 2|p|²/m is under 0.01 eV. The first transition at that point whose mean Kane energy is 1 eV or more lies 2.99 eV higher.", "Some polarisation reaches 1 per μm at 3.03 eV, and each has done so by 3.41 eV. But they don't all reach it at once until 5.80 eV. By axis, it is first reached at 3.03 eV across c and 3.41 eV along c.", "Up to 10 eV, the mean ε₂, smoothed by 0.1 eV, has peaks of 0.34 at 3.5 eV, 3.3 at 5.9 eV, 0.74 at 6.4 eV and 2.6 at 7.5 eV.", "Sunlight (AM1.5G) offers 2.4 mA/cm² above the band gap of 2.92 eV, of which a film 500 nm thick on a mirror, with no reflection at its front, absorbs 0.6. With only the radiative loss of a perfect absorber with that gap, a film's efficiency would be 1.5%. That is as uncertain as the absorption near the edge.", "The shift exceeds the gap that it corrects, so the strength of the absorption near the edge is uncertain. Where that absorption is strong, the index is uncertain too, even at long wavelengths. In a magnet one shift for all transitions is crude, and those within an ion's own shell, which colour many such crystals, are missing.", "The remaining notes are on the crystal's structure and ground state.", "Learned potentials relaxed some other structures of this formula and put them higher, and DFT didn't calculate them, so one may still be lower.", "Without a U, the gap in r²SCAN of a compound with moments on an open d shell can be several times too narrow."]}, "run_times": {"this_property": ["HSE06 single point with band energies (40 atoms, 16 k-points, bands at 3 k-points, spin-polarised): 1.8 min on 32 vCPUs (Intel Xeon).", "r²SCAN single point with independent-particle optics (40 atoms, 50 k-points, 356 bands, k·p interpolation between the k-points, spin-polarised): 4.1 min on 16 vCPUs (Intel Xeon).", "r²SCAN single point with independent-particle optics (40 atoms, 50 k-points, 1 k-point for the optics, 77 empty bands, spin-polarised): 91 s on 16 vCPUs (Intel Xeon).", "Together these used 2.4 vCPU-hours."]}}